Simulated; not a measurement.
{"formula": "TlBaBiBr6", "space_group": "P-31c", "property": "electric field gradients and quadrupole couplings", "method": {"name": "r²SCAN+rVV10", "program": "dft", "known_error": "In our tests on 74 crystals, 83 quadrupole couplings of various elements lay typically 10% from the measured ones, and within 25% four times in five, though small ones can be far off."}, "notes": ["The gradients are for atoms at rest. Vzz is the tensor's principal value of largest size. A coupling is the size of eQVzz/h, for the isotope's tabulated quadrupole moment Q (Stone, IAEA, INDC(NDS)-0833, 2021, and for Bi arXiv:2503.19488). The gradients are calculated with harder PAW data than usual, which can change the gradients at elements other than Bi by about a tenth.", "Spin–orbit coupling is left out, which can move the gradients at and beside Tl and Bi. In our tests it moved some heavy elements' by next to nothing, and Bi's in Bi₂Se₃ by over half.", "The remaining notes are on the crystal's structure and ground state.", "Without spin–orbit coupling, the gap in r²SCAN+rVV10 of a compound of Pb, Bi or Po can be far wider than the real one, as it is in PbTe and Bi₂Te₃.", "With spin–orbit coupling a gap in r²SCAN+rVV10 is usually too narrow, so it needn't be nearer the real one than the gap without."], "structure": {"cell": {"a": 7.929, "c": 13.046}, "sites": [["Tl", "2b", 0, 0, 0], ["Ba", "2c", "1/3", "2/3", 0.25], ["Bi", "2d", "2/3", "1/3", 0.25], ["Br", "12i", 0.0336, 0.3744, 0.6237]], "relaxed_in": "r²SCAN+rVV10", "starting_structure": "a calculated one from the Alexandria database"}, "values": {"sites": {"Tl": {"Vzz_1e21_V_per_m2": 3.87, "asymmetry": 0.0}, "Ba": {"Vzz_1e21_V_per_m2": 5.15, "asymmetry": 0.0, "isotope": "137Ba", "quadrupole_coupling_size_MHz": 29.4, "highest_NQR_line_MHz": 14.7}, "Bi": {"Vzz_1e21_V_per_m2": 1.11, "asymmetry": 0.0, "Vzz_axis": "along c", "isotope": "209Bi", "quadrupole_coupling_size_MHz": 11.4, "highest_NQR_line_MHz": 1.89}, "Br": {"Vzz_1e21_V_per_m2": 21.3, "asymmetry": 0.42, "isotope": "79Br", "quadrupole_coupling_size_MHz": 159, "highest_NQR_line_MHz": 81.9}}}, "ground_state": {"method": "r²SCAN+rVV10", "program": "dft", "energy_above_hull_meV_per_atom": 74, "magnetic_order": "none"}, "notes_on_the_results": {"notes": ["By Löwdin's projections, Bi's p orbital along the axis of Vzz holds 0.66 electrons, and the two across it 0.67 each on average. These counts move charge from anions to cations, so they compare only between sites with like neighbours, and to about 0.03 electron. In our tests an imbalance of under 0.2 electron followed the gradient poorly."]}, "run_times": {"this_property": ["r²SCAN+rVV10 single point with electric field gradients (18 atoms, 75 k-points, 800 eV cutoff): 61 s on 16 vCPUs (Intel Xeon).", "r²SCAN+rVV10 single point (18 atoms, 75 k-points): 27 s on 16 vCPUs (Intel Xeon).", "Together these used 23 vCPU-minutes."]}}